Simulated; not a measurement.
{"formula": "Sr3Ga8Al3", "space_group": "Immm", "property": "plasma frequency and Fermi velocity", "method": {"name": "r²SCAN", "program": "The DFT code and BoltzTraP2 26.3.1", "known_error": "In our tests on 28 metals, its plasma frequencies missed the measured ones by 13% in the median and were mostly too high, most of all in the magnets Fe and FeSn, at 1.7 and 2.6 times the measured."}, "notes": ["BoltzTraP2 interpolated the bands from 5940 irreducible k-points. The sums over the Fermi surface are at 300 K, without spin–orbit coupling. The plasma frequency is Drude's, unscreened. All electrons are taken to have one mean free path λ, which isn't calculated. Correlations that make electrons heavier are left out."], "structure": {"cell": {"a": 4.405, "b": 9.971, "c": 13.301}, "sites": [["Sr", "2a", 0, 0, 0], ["Sr", "4i", 0, 0, 0.3067], ["Ga", "8l", 0, 0.279, 0.1435], ["Ga", "8l", 0, 0.3667, 0.3401], ["Al", "2d", 0.5, 0, 0.5], ["Al", "4h", 0, 0.2083, 0.5]], "relaxed_in": "r²SCAN", "starting_structure": "a calculated one from the Alexandria database"}, "values": {"plasma_frequency_eV": 4.27, "rms_fermi_velocity_1e5_m_per_s": 6.58, "resistivity_times_mean_free_path_1e-16_ohm_m2": 19.4, "lowest_plasma_frequency_eV": 3.43, "highest_plasma_frequency_eV": 4.85, "resistivity_times_mean_free_path_along_best_axis_1e-16_ohm_m2": 17.0, "resistivity_times_mean_free_path_along_worst_axis_1e-16_ohm_m2": 25.7}, "ground_state": {"method": "r²SCAN", "program": "dft", "energy_above_hull_meV_per_atom": 95, "magnetic_order": "none"}, "notes_on_the_results": {"notes": ["The plasma frequency is 4.85 eV along c, 4.40 along a and 3.43 along b, with a root mean square of 4.27. On their own k-mesh, these sums have 0.34 states per eV and atom at the Fermi level.", "The resistivity times λ is 17.0 × 10⁻¹⁶ Ω m² along c, 17.6 along a and 25.7 along b, with a harmonic mean of 19.4."]}, "run_times": {"this_property": ["r²SCAN single point with band energies, 13 runs (14 atoms, 160 k-points): from 11 s (bands at 54 k-points) to 87 s (bands at 2,236 k-points) on 16 vCPUs (AMD EPYC), summing to 8.6 min.", "BoltzTraP2, band interpolation and Boltzmann transport, 5 runs (14 atoms, 6 bands): from 4 s (54 irreducible k-points) to 39 s (2,236 irreducible k-points) on 4 vCPUs (AMD EPYC), summing to 64 s.", "BoltzTraP2, band interpolation and Boltzmann transport (14 atoms, 6 bands, 5,940 irreducible k-points): 2.1 min on 32 vCPUs (AMD EPYC).", "Together these used 3.5 vCPU-hours."]}}